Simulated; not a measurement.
{"formula": "GeSe2", "space_group": "I-42d", "property": "point defect", "of": {"defect": "Sb on Ge's site"}, "method": {"name": "HSE06 supercell at one k-point, with the atoms relaxed from where r²SCAN+rVV10 left them after a search in PBEsol, and corrected for its size, with r²SCAN+rVV10's changes of energy in a larger supercell of 96 atoms", "program": "VASP 6.6.1, with our DFT code for the band gap and the permittivities, and pydefect 0.10.1 for the correction", "known_error": "Twenty donors' levels were 0.13 eV from measured ones on average, but the eight deeper than 0.1 eV were 0.3 off and the worst 1.2; those tests had no larger supercell and no relaxation in the hybrid."}, "notes": ["Charges from +1 to −1 were calculated, in a supercell of 48 atoms whose images lie 11.6 Å apart. There, at one mean-value k-point, away from Γ, VASP relaxed seven defect structures with PBEsol, and then, with r²SCAN+rVV10, the best at each charge that the defect held. A relaxation stops, often at its first step in the second functional, once it is predicted to gain under 4 meV more in the first or 8 meV in the second, and that gain is counted. One that runs out of steps may have up to 50 meV left. The size correction (after Kumagai and Oba) uses a static permittivity of 9.4 to 10.5 by axis.", "Only the nearest neighbours are listed, so longer bonds may be left out.", "The remaining notes are on the crystal's structure and ground state.", "The gap in r²SCAN+rVV10 is typically 20 to 30% too narrow, by our tests."], "caution": "Some of these results are doubtful; see the notes after them.", "structure": {"cell": {"a": 5.796, "c": 9.631}, "sites": [["Ge", "4a", 0, 0, 0], ["Se", "8d", 0.2475, 0.25, 0.125]], "relaxed_in": "r²SCAN+rVV10", "starting_structure": "a calculated one from the Materials Project"}, "values": {"host_band_gap_eV": 2.46, "stable_charges": [1, -1], "further_charges_may_be_stable": true, "transition_levels": [{"charges": "+1/-1", "above_valence_band_eV": 1.26, "below_conduction_band_eV": 1.21}]}, "ground_state": {"method": "r²SCAN+rVV10", "program": "our DFT code", "energy_above_hull_meV_per_atom": 0, "magnetic_order": "none"}, "notes_on_the_results": {"notes": ["VASP then relaxed the perfect cell and three of the defect's structures in HSE06, on the same lattice but without dispersion forces. The perfect cell's atoms moved by up to 0.02 Å, which gained 0.06 eV, and the defect's structures were given the same moves beforehand. The valence-band top is the perfect cell's highest level, moved by r²SCAN's step from its k-point to the true top. The gap of 2.46 eV is HSE06's by our DFT code on r²SCAN's structure, plus the 0.09 eV by which relaxing widened it at the cell's k-point.", "With r²SCAN+rVV10, VASP also relaxed the states that are stable or nearly so in a larger supercell, of 96 atoms whose images lie 15.1 Å apart, and corrected them likewise. That changed their energies by 0.00 eV at +1, −0.01 eV at 0 and −0.03 eV at −1. HSE06 wasn't run in that cell, and its energies at those charges are given the same changes.", "As the Fermi level rises through the gap, the defect's charge goes from +1 to −1. (+1/−1) lies 1.26 eV above the valence-band top and 1.21 eV below the conduction-band bottom. It takes more than one electron at once, but there the charge 0 lies 0.00 eV higher, so near that a negative U isn't shown.", "Counting from the valence-band top, the study from r²SCAN+rVV10's energies, in HSE06's gap of 2.37 eV on r²SCAN's structure, has (+1/0) at 1.04 eV; (0/−1) at 1.10 eV.", "At a charge of +1, it has 4 Se at 2.49 Å, where Ge had 4 Se at 2.36 Å. At a charge of −1, it has 4 Se at 2.60 to 2.77 Å, where Ge had 4 Se at 2.36 Å, and lies 0.6 Å off the site, and 2 Se atoms have moved 0.7 Å away from the defect's site.", "The defect's own relaxation in HSE06 gained 0.01 eV at +1, 0.01 eV at 0 and 0.02 eV at −1.", "The following capture's numbers are only for information, and aren't settled, since one of its two states isn't counted as stable. At a charge of −1 the defect can capture a hole from the valence-band top, which frees 1.25 eV. The atoms then move, by 6.2 amu^½ Å in mass-weighted distance, and give 0.44 eV to phonons, so the emission peaks at 0.81 eV. Of that relaxation, 0.07 eV is the correction for the cell's size, mostly for the ions' polarisation beyond it. The motion and its forces are only those within the cell. By the forces that set off that motion, the phonons' mean energy is 17 meV, and so the Huang–Rhys factor is 25. That makes the band 0.21 eV wide at half its height in the cold, and 0.36 eV at 300 K. The two states' parabolas cross 0.38 eV up, which is the classical barrier to capture without light. Any error in HSE06's gap passes into these energies. This capture is at the level (0/−1), 1.25 eV above the valence-band top and 1.21 eV below the conduction-band bottom. That isn't among the levels above, since the state at a charge of 0 misses being stable by 0.00 eV where it comes nearest. In that state, with one unpaired electron and 77% of the atoms' spin on two Se and one Sb, it has 4 Se at 2.56 to 2.65 Å, where Ge had 4 Se at 2.36 Å, and lies 0.3 Å off the site.", "HSE06 often makes so wide a gap too narrow, by a few tenths of an eV or, in the widest, by over 2 eV, so levels may lie further from one edge or both than is given, and one just inside the true gap may be missed."]}, "run_times": {"this_property": ["Our DFT code, r²SCAN single point, 2 runs (6 atoms): 5 s (75 k-points) and 11 s (245 k-points) on 4 vCPUs (Intel Xeon 6975P-C).", "Our DFT code, r²SCAN single point with band energies, 3 runs (6 atoms): from 4 s (5×5×5 k-mesh, bands at 4 k-points) to 8 s (75 k-points, bands at 29 k-points) on 4 vCPUs, summing to 18 s.", "Our DFT code, HSE06 single point with band energies (6 atoms, 75 k-points, bands at 8 k-points): 40 s on 16 vCPUs (AMD EPYC).", "Our DFT code, r²SCAN DFPT Γ-point phonons, permittivity and Born charges with their ground state (6 atoms, 5×5×5 k-mesh, 5×5×5 k-mesh for the density and further k-points of its own for the field's response): 64 s on 4 vCPUs (Intel Xeon 6975P-C).", "pydefect, finite-size charge corrections, 17 runs: 2 to 3 s each on 4 vCPUs (AMD EPYC), summing to 38 s.", "Its runs, timed or not, include those on the perfect crystal, and the semilocal search for the defect's structures."]}}